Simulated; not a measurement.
{"formula": "BaLaAgTeS2", "space_group": "Cmcm", "property": "Seebeck coefficient against doping and temperature", "of": {"carriers": "electrons"}, "method": {"name": "Boltzmann equation at a constant relaxation time, on r²SCAN's bands with spin–orbit coupling and without rVV10", "program": "The DFT code and BoltzTraP2 26.3.1", "known_error": "In our only tests with gaps over 1 eV in r²SCAN, on three oxides and TiCoSb, whose gaps reach 2.2 eV, it fell short of all 14 measured coefficients, typically by a third. Our checks add no k-points between the lines that a note describes, so a value can occasionally be off by several times what they show, above all where many bands cross near an edge, as in a supercell."}, "notes": ["Each mass is that of one parabolic band with as many electrons and the same conductivity or Seebeck coefficient.", "The values without an axis are for grains of all orientations side by side.", "While one sign of carrier conducts, the coefficient depends on how the relaxation time changes with energy, and not on its length. The second set of values has scattering in proportion to the density of states, which in doped crystals missed measurements by more, nearly always falling short, and sometimes had the wrong sign.", "The highest power factor is sought among the dopings of 10¹⁷ to 10²¹ per cm³ that give the coefficient the carriers' own sign, and leave the Fermi level within 0.5 eV of the gap.", "Doping only moves the Fermi level in the static crystal's bands, which is crude at 10²¹ per cm³. Phonon drag and polarons are left out, and whether the crystal can be so doped or so heated isn't calculated.", "The remaining notes are on the crystal's structure and ground state.", "r²SCAN+rVV10 puts Cu's and Ag's filled d levels too high, so such a compound's gap is typically 0.6 to 1.1 eV too narrow, and can close."], "structure": {"cell": {"a": 4.296, "b": 14.664, "c": 11.53}, "sites": [["Ag", "4c", 0, 0.4837, 0.25], ["Ba", "4c", 0, 0.784, 0.25], ["La", "4a", 0, 0, 0], ["Te", "4c", 0, 0.1028, 0.25], ["S", "8f", 0, 0.3785, 0.0751]], "relaxed_in": "r²SCAN+rVV10", "starting_structure": "a calculated one from the Open Quantum Materials Database"}, "values": {"net_doping_per_cm3": [1e+18, 1e+19, 1e+20, 1e+21], "seebeck_coefficient_microvolt_per_K": {"300 K": [-514, -317, -134, -30], "600 K": [-596, -398, -206, -57], "900 K": [-643, -445, -250, -80]}, "seebeck_coefficient_with_scattering_by_density_of_states_microvolt_per_K": {"300 K": [-483, -286, -105, -23], "600 K": [-558, -360, -169, -42], "900 K": [-604, -406, -212, -57]}, "seebeck_coefficient_by_axis_microvolt_per_K": {"a": {"300 K": [-513, -316, -133, -31], "600 K": [-598, -400, -208, -60], "900 K": [-646, -449, -254, -83]}, "b": {"300 K": [-533, -334, -141, -16], "600 K": [-595, -396, -198, -35], "900 K": [-629, -430, -232, -56]}, "c": {"300 K": [-511, -314, -131, null], "600 K": [-594, -396, -204, null], "900 K": [-642, -444, -249, null]}}, "conductivity_over_relaxation_time_1e18_per_ohm_m_s": {"300 K": [0.031, 0.31, 3.1, 26], "600 K": [0.03, 0.3, 3.0, 26], "900 K": [0.029, 0.29, 2.9, 25]}, "conductivity_over_relaxation_time_by_axis_1e18_per_ohm_m_s": {"a": {"300 K": [0.059, 0.59, 5.8, 52], "600 K": [0.057, 0.57, 5.6, 51], "900 K": [0.055, 0.55, 5.5, 49]}, "b": {"300 K": [0.01, 0.1, 1.2, 6.9], "600 K": [0.011, 0.11, 1.1, 6.8], "900 K": [0.0099, 0.099, 0.97, 6.5]}, "c": {"300 K": [0.025, 0.25, 2.4, null], "600 K": [0.023, 0.23, 2.3, null], "900 K": [0.022, 0.22, 2.2, null]}}, "undoped_seebeck_coefficient_microvolt_per_K": {"900 K": 15}, "undoped_seebeck_coefficient_with_scattering_by_density_of_states_microvolt_per_K": {"900 K": -125}, "undoped_seebeck_coefficient_by_axis_microvolt_per_K": {"a": {"900 K": 142}, "b": {"900 K": -953}, "c": {"900 K": null}}, "undoped_conductivity_over_relaxation_time_1e18_per_ohm_m_s": {"900 K": 0.00089}, "undoped_conductivity_over_relaxation_time_by_axis_1e18_per_ohm_m_s": {"a": {"900 K": 0.0019}, "b": {"900 K": 0.00015}, "c": {"900 K": 0.00058}}, "undoped_carriers_of_each_sign_per_cm3": {"900 K": 1.5e+16}, "fermi_level_above_the_conduction_band_bottom_eV": {"300 K": [-0.1, -0.03, 0.05, 0.3], "600 K": [-0.24, -0.12, 0.02, 0.3], "900 K": [-0.4, -0.22, -0.03, 0.29]}, "conductivity_mass_in_electron_masses": {"300 K": [0.9, 0.9, 0.9, 1.1], "600 K": [0.93, 0.93, 0.94, 1.1], "900 K": [0.97, 0.97, 0.98, 1.1]}, "seebeck_mass_in_electron_masses": {"300 K": [1.2, 1.2, 1.1, 0.99], "600 K": [1.1, 1.1, 1.1, 0.96], "900 K": [1.1, 1.1, 1.1, 0.93]}, "highest_power_factor_over_relaxation_time_1e10_W_per_m_K2_s": {"300 K": 5.6, "600 K": 14, "900 K": 22}, "doping_at_that_power_factor_per_cm3": {"300 K": 9e+19, "600 K": 2e+20, "900 K": 3e+20}, "seebeck_coefficient_at_that_power_factor_microvolt_per_K": {"300 K": -144, "600 K": -148, "900 K": -159}, "gap_of_these_bands_eV": 1.48}, "ground_state": {"method": "r²SCAN+rVV10", "program": "dft", "energy_above_hull_meV_per_atom": 91, "magnetic_order": "none"}, "notes_on_the_results": {"notes": ["The bands have a gap of 1.48 eV, against a gap of 1.54 eV without spin–orbit coupling. r²SCAN puts empty f bands too low and filled ones too high, so these results would be unreliable if the narrow f bands of La lay near a band edge, which this calculation doesn't tell.", "Within 0.3 eV of their bottom, the conduction bands have minima at the zone-boundary point k = (0, 1, 0) (one valley). Here k is in the reciprocal axes of the conventional cell. Valleys with a barrier of under 15 meV between them count as one. Where two bands cross, the interpolation can make the crossing look like a valley.", "The sums count the calculated bands' states within 1.2 eV of the band edges, with BoltzTraP2's limit on the Fermi function's argument (fd._FD_XMAX) set to 60. For the second set, our script finds the mean squared velocity at each energy in bins of 0.005 meV, on up to eight randomly shifted k-meshes.", "BoltzTraP2 interpolated the bands from 244 k-points that symmetry leaves distinct, and misses further points near the edges by about 1 meV. The crystal's lattice planes lie up to 11.5 Å apart, so each k-point near a band edge was put on a line of 12 across the zone, at right angles to those planes. As a check, the sums were repeated with lines of half as many, and with a Fourier series that is smoother from one line to the next, each time with other random shifts. That changes the given tables of Seebeck coefficients and conductivities by 4% or less, with a coefficient's size taken as at least 86 μV/K and at most 500. Any that it changes by over 5%, or doesn't give, is null, as is an axis's coefficient wherever its conductivity is. So is any mass or power factor that rests on one, or itself changes by over 10%, or whose best doping isn't settled.", "The undoped values hang on the gap, and the coefficient above all on the assumption that electrons and holes have the same relaxation time. At 900 K the two sets disagree even in its sign, so the bands alone don't settle it. At 900 K they hold only for a perfect crystal, since a real one's defects can outnumber so few carriers. At 300 and 600 K so few carriers cross the gap that they aren't given."]}, "run_times": {"this_property": ["r²SCAN single point, 2 runs (12 atoms): 10 s (24 k-points) and 16 s (120 k-points) on 4 vCPUs (AMD EPYC).", "r²SCAN single point with band energies (12 atoms, 24 k-points, bands at 56 k-points): 12 s on 16 vCPUs (Intel Xeon).", "r²SCAN single point with band energies (12 atoms, 24 k-points, bands at 8 k-points): 12 s on 4 vCPUs (AMD EPYC).", "r²SCAN+SOC single point with band energies, 3 runs (12 atoms, 24 k-points): from 31 s (bands at 28 k-points) to 58 s (bands at 66 k-points) on 16 vCPUs (Intel Xeon), summing to 2.2 min.", "r²SCAN+SOC single point with band energies (12 atoms, 24 k-points, bands at 138 k-points): 2.7 min on 16 vCPUs (Intel Xeon).", "BoltzTraP2, band interpolation and Boltzmann transport, 3 runs (12 atoms, 10 bands): from 10 s to 15 s (both of those: 244 irreducible k-points) on 4 vCPUs (Intel Xeon), summing to 37 s.", "BoltzTraP2, band interpolation and search for valleys (12 atoms, 10 bands, 112 irreducible k-points): 4 s on 4 vCPUs (Intel Xeon).", "Together these used 88 vCPU-minutes."]}}